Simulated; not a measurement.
{"formula": "SrMg2WN4", "space_group": "Pmn2_1", "property": "large polarons", "method": {"name": "r²SCAN, by Fröhlich's model and Feynman's solution of it, from the band masses, the Born charges and the vibrations at Γ", "program": "dft", "known_error": "In our tests on six simple semiconductors and halides, the electrons' coupling lay within 20% of the value that follows from measurements in five (listed by Devreese, arXiv:cond-mat/0004497) and was half of it in CuCl (whose measured phonon we took from memory), and holes, edges of d or f bands and compounds of Pb, Bi or Po weren't tested."}, "notes": ["Spin–orbit coupling is left out. Where an edge is made of the levels of W, other than s levels, it can change that carrier's mass severalfold, and the other values change with the mass.", "Masses are in electron masses, at the polar phonons' energy from each band edge, and α is the Fröhlich coupling. The model leaves out short-range forces, which can trap a carrier whatever its α.", "Here k is in the reciprocal vectors of the cell that is given.", "The remaining notes are on the crystal's structure and ground state.", "The gap in r²SCAN is typically 20 to 30% too narrow, by our tests."], "values": {"electron_frohlich_coupling": 1.66, "electron_polaron_binding_meV": 111, "electron_polaron_mass_m_e": 1.3, "hole_frohlich_coupling": 2.34, "hole_polaron_binding_meV": 157, "hole_polaron_mass_m_e": 3.4, "mean_longitudinal_polar_phonon_meV": 65}, "structure": {"cell": {"a": 7.481, "b": 5.738, "c": 5.477}, "sites": [["Sr", "2a", 0, 0.1852, 0], ["Mg", "4b", 0.2472, 0.3285, 0.4843], ["W", "2a", 0, 0.804, 0.477], ["N", "2a", 0, 0.1317, 0.5234], ["N", "2a", 0, 0.7573, 0.139], ["N", "4b", 0.2014, 0.6643, 0.6108]], "relaxed_in": "r²SCAN", "starting_structure": "a calculated one from the Alexandria database"}, "ground_state": {"method": "r²SCAN", "program": "dft", "energy_above_hull_meV_per_atom": 23, "magnetic_order": "none"}, "notes_on_the_results": {"notes": ["ε∞ is 4.71 and ε₀ is 9.89, and 1/ε∞ − 1/ε₀, as a mean over directions, is 0.111. The longitudinal polar modes that screen most lie between 22 and 108 meV. One mean stands for them only roughly.", "Electrons, at Γ: the conductivity mass is 0.94, and α uses ⟨√m⟩² = 0.98. Summed over the polar modes, α is 1.66, and with a mean phonon of 65 meV the length √(ħ/2mω) is 7.7 Å. The polaron is bound by 111 meV, and its mass is 1.3.", "Holes, at a point near k = (0, 0.5, 0.31): the conductivity mass is 2.0, and α uses ⟨√m⟩² = 1.9. Summed over the polar modes, α is 2.34, and with a mean phonon of 65 meV the length √(ħ/2mω) is 5.6 Å. The polaron is bound by 157 meV, and its mass is 3.4. With the band's anisotropy, the coupling adds to the polaron's mass, to first order, as α = 2.73 would in a round band. By direction and band, the masses run from about 0.88 to 5.2 or more, so one mass stands for them only roughly. So heavy a carrier, with so short a length, may really be a small polaron, which this model doesn't describe.", "Each band within 0.12 eV of an edge is calculated out to 0.4 Å⁻¹ from it, and interpolated smoothly between the calculated directions. The conductivity mass is from the carriers' mean squared speed in those bands, by Boltzmann's weights. Their kT is set to two fifths of the phonons' energy, so that a parabolic band's current would be carried at that energy.", "For the coupling and the range of masses, a band is taken as a parabola in each direction, which understates α and the polaron's mass where it flattens further out. Where it doesn't reach the phonons' energy, the parabola is fitted where it comes nearest to that, and is rough. In the coupling, a split-off band counts by its Boltzmann factor at 300 K, or is left out if it's over 0.04 eV away and flat in some direction. A polaron's mass is the conductivity mass times the factor that Feynman's whole solution gives for the ellipsoid that best fits its band."]}, "run_times": {"this_property": ["r²SCAN DFPT Γ-point phonons, permittivity and Born charges with their ground state (16 atoms, 36 k-points, further k-points of its own for the field's response): 41 s on 16 vCPUs (AMD EPYC).", "r²SCAN single point with band energies, 2 runs (16 atoms, 36 k-points): 9 s (bands at 56 k-points) and 12 s (bands at 204 k-points) on 16 vCPUs (AMD EPYC).", "r²SCAN single point with band energies (16 atoms, 36 k-points, bands at 1 k-point): 9 s on 4 vCPUs (Intel Xeon).", "Together these used 17 vCPU-minutes."]}}